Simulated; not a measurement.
{"formula": "HfI4", "space_group": "C2/c", "property": "point defect", "of": {"defect": "Al on Hf's site"}, "method": {"name": "HSE06 supercell at one k-point, with the atoms held where r²SCAN+rVV10 left them after a search in PBEsol, and corrected for its size", "program": "VASP 6.6.1, with our DFT code for the band gap and the permittivities, and pydefect 0.10.1 for the correction"}, "notes": ["Charges from +1 to −1 were calculated, in a supercell of 60 atoms whose images lie 11.8 Å apart. There, at one mean-value k-point, away from Γ, VASP relaxed ten defect structures with PBEsol, and then, with r²SCAN+rVV10, the best at each charge that the defect held. A relaxation stops, often at its first step in the second functional, once it is predicted to gain under 4 meV more in the first or 8 meV in the second, and that gain is counted. One that runs out of steps may have up to 50 meV left. The size correction (after Kumagai and Oba) uses a static permittivity of 5.5 to 9.0 by axis.", "This Al has no valence electron left to give once the defect's charge is −1, so at +1 the further holes are on the host's atoms. Only the nearest neighbours are listed, so longer bonds may be left out.", "The remaining notes are on the crystal's structure and ground state.", "The gap of a halide in r²SCAN+rVV10 is typically 25 to 35% too narrow, by our tests.", "With spin–orbit coupling a gap in r²SCAN+rVV10 is usually too narrow, so it needn't be nearer the real one than the gap without."], "caution": "Some of these results are doubtful; see the notes after them.", "values": {"host_band_gap_eV": 2.86, "stable_charges": [1, 0, -1], "transition_levels": [{"charges": "+1/0", "above_valence_band_eV": 0.29, "below_conduction_band_eV": 2.57}, {"charges": "0/-1", "above_valence_band_eV": 0.91, "below_conduction_band_eV": 1.95}]}, "structure": {"cell": {"a": 11.801, "b": 11.813, "c": 12.918, "beta": 116.36}, "sites": [["Hf", "8f", 0.0772, 0.1385, 0.1248], ["I", "8f", 0.0535, 0.3658, 0.115], ["I", "8f", 0.0633, 0.1161, 0.6201], ["I", "8f", 0.1742, 0.1172, 0.37], ["I", "8f", 0.1898, 0.3759, 0.8645]], "relaxed_in": "r²SCAN+rVV10", "starting_structure": "a measured one from the Crystallography Open Database"}, "ground_state": {"method": "r²SCAN+rVV10", "program": "our DFT code", "energy_above_hull_meV_per_atom": 0, "magnetic_order": "none"}, "notes_on_the_results": {"notes": ["VASP then ran HSE06 on three of the defect's structures and on the perfect cell, with the atoms held. Those are the states that were stable in r²SCAN or might become so, and the hybrid hasn't tested any other charge. The valence-band top is the perfect cell's highest level, moved by r²SCAN's step from its k-point to the true top, and the gap of 2.9 eV is HSE06's by our DFT code. These values leave out spin–orbit coupling, which narrows the ground state's gap by 0.28 eV.", "As the Fermi level rises through the gap, the defect's charge goes from +1 to 0, then −1. (+1/0) lies 0.29 eV above the valence-band top and 2.57 eV below the conduction-band bottom. (0/−1) lies 0.91 eV above the valence-band top and 1.95 eV below the conduction-band bottom.", "Counting from the valence-band top, the study from r²SCAN+rVV10's energies, in the same gap, has (+1/0) at 0.16 eV; (0/−1) at 0.88 eV.", "At a charge of −1, it has 6 I at 2.59 to 3.03 Å, where Hf had 6 I at 2.70 to 3.01 Å. At a charge of 0, with one unpaired electron and 95% of the atoms' spin on two I, it has 6 I at 2.70 to 2.77 Å, where Hf had 6 I at 2.70 to 3.01 Å, and lies 0.3 Å off the site, and two I have formed a bond of 3.32 Å. At a charge of +1, it has 6 I at 2.66 to 2.82 Å, where Hf had 6 I at 2.70 to 3.01 Å, and lies 0.7 Å off the site, and 3 I atoms have moved 0.8 to 0.9 Å off their sites, and two I have formed a bond of 3.01 Å.", "In the study in r²SCAN, the last hole at a charge of +1 is bound hardly more deeply, if at all, than one that traps itself in the perfect crystal, which gains 0.23 eV with its self-interaction avoided. So it may belong or pass to the host, and that charge may not be stable. HSE06 often makes so wide a gap too narrow, by a few tenths of an eV or, in the widest, by over 2 eV, so levels may lie further from one edge or both than is given, and one just inside the true gap may be missed.", "The remaining notes are on the crystal's structure and ground state.", "The ground state's band edges weren't searched for again with spin–orbit coupling, so its gap with that may be too wide."], "on_the_method": {"known_error": "Only two deep acceptors' levels were checked, which were 0.06 and 0.13 eV deeper than measured."}}, "run_times": {"this_property": ["Our DFT code, r²SCAN single point (20 atoms, 12 k-points): 16 s on 4 vCPUs (AMD EPYC).", "Our DFT code, r²SCAN single point (20 atoms, 75 k-points): 20 s on 16 vCPUs (AMD EPYC).", "Our DFT code, r²SCAN single point with band energies, 2 runs (20 atoms): 16 s (30 k-points, bands at 4 k-points) and 37 s (12 k-points, bands at 42 k-points) on 16 vCPUs.", "Our DFT code, r²SCAN single point with band energies (20 atoms, 12 k-points, bands at 5 k-points): 25 s on 4 vCPUs (AMD EPYC).", "Our DFT code, HSE06 single point with band energies (20 atoms, 12 k-points, bands at 1 k-point): 6.4 min on 32 vCPUs (Intel Xeon).", "Our DFT code, r²SCAN DFPT Γ-point phonons, permittivity and Born charges with their ground state (20 atoms, 24 k-points, further k-points of its own for the field's response): 4.4 min on 16 vCPUs (Intel Xeon).", "pydefect, finite-size charge corrections, 11 runs: 2 to 4 s each on 4 vCPUs, summing to 27 s.", "Its runs, timed or not, include those on the perfect crystal, and the semilocal search for the defect's structures."]}}